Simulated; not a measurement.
{"formula": "CsFe2P6O18", "space_group": "C2/m", "property": "altermagnetism and spin splitting", "method": {"name": "r²SCAN+U (U = 2.5 eV on Fe)", "program": "dft", "known_error": "Its classing of a given order agreed with a second analysis for all 137 antiferromagnets in our tests, so it is as sure as the calculated order and structure."}, "notes": ["In the calculated order, spins are opposed in all of the Fe–Fe pairs at 5.15 Å and in none at 6.36 Å. The real crystal's pattern can be another.", "The remaining notes are on the crystal's structure and ground state.", "r²SCAN+U can choose the wrong magnetic order, or give one to a crystal that really has none."], "caution": "Some of these results are doubtful; see the notes after them.", "values": {"is_altermagnet": false, "largest_spin_moment_within_a_sphere_μB": 3.82, "best_other_order_less_best_altermagnet_meV_per_magnetic_atom": -1.7}, "structure": {"cell": {"a": 12.897, "b": 12.722, "c": 5.146, "beta": 111.23}, "sites": [["Cs", "2a", 0, 0, 0], ["Fe", "4f", 0.25, 0.25, 0.5], ["P", "4h", 0, 0.2515, 0.5], ["P", "8j", 0.165, 0.3822, 0.9299], ["O", "4i", 0.3688, 0, 0.1633], ["O", "8j", 0.0487, 0.3282, 0.76], ["O", "8j", 0.0919, 0.1911, 0.4578], ["O", "8j", 0.1859, 0.3704, 0.2324], ["O", "8j", 0.2466, 0.1526, 0.1751]], "relaxed_in": "r²SCAN+U (U = 2.5 eV on Fe)", "starting_structure": "a guess, made by putting other elements into another crystal's structure, and relaxing or resizing it with learned potentials"}, "ground_state": {"method": "r²SCAN+U", "program": "dft", "energy_above_hull_meV_per_atom": 0, "magnetic_order": "antiferromagnetic"}, "notes_on_the_results": {"notes": ["It isn't an altermagnet, since a translation takes one spin's atoms to the other's, which makes the two spins' bands the same at every k-point. Of the orders that were searched, the best altermagnet lies within 4 meV per Fe of it, which is too close to rank. That compares the best order of each sort on the structure and k-points of the search's rougher runs, and so leaves out what each gains by relaxing.", "The remaining notes are on the crystal's structure and ground state.", "The ground state's Fermi level lies less than 0.1 eV above a gap of about 2.3 eV, with 2 electrons between them for every 54 atoms, and less than 0.1 eV below a gap of about 2.0 eV, with 2 holes between them for every 54 atoms. A functional without exact exchange, or a high symmetry, can spread out a carrier that the real crystal traps.", "The crystal comes out as a metal with its U, which suits insulators: a U favours moments, and an order of charges or orbitals that would open a gap can be missed."]}}